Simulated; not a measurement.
{"title": "SiCl₄(g) → SiCl₃* + Cl*, at an adatom and the nearest rest atom (bare Ge and bare Ge) on Ge(111)-2×2 with adatoms", "sort": "dissociative adsorption", "process": "epitaxy on Ge from the vapour, or its doping, pretreatment or contamination", "equation": "SiCl₄(g) → SiCl₃* + Cl*", "surface": "Ge(111)-2×2 with adatoms: one adatom over a second-layer atom (the T4 site) and one rest atom in each 2×2 unit, as a model of the clean face's larger reconstruction. It is clean. The site is an adatom and the nearest rest atom (Ge and Ge), which are bare. In the equation, * marks a group on the surface.", "molecules": ["silicon tetrachloride"], "series": [{"series": "dissociative adsorption, as the reaction changes (crystal: Ge; face: (111)-2×2 with adatoms; cover of the other sites: none; at an adatom and the nearest rest atom (bare Ge and bare Ge))", "what_changes": "the reaction", "here": "SiCl₄(g) → SiCl₃* + Cl*"}, {"series": "dissociative adsorption, as the crystal changes (reaction: SiCl₄(g) → SiCl₃* + Cl*; face: (111)-2×2 with adatoms; cover of the other sites: none; site: an adatom and the nearest rest atom)", "what_changes": "the crystal", "here": "Ge, at an adatom and the nearest rest atom (bare Ge and bare Ge)"}], "method": {"slab": "The slab has 8 atomic layers, and was built at the bulk's r²SCAN+rVV10 lattice constants. Its lowest two layers are held, as is the underside's ending of H. The top's reconstruction and cover were chosen, and weren't tested against others. For this record DFT relaxed all but the 36 held atoms of the slab's 111 (Ge₉₉H₁₂), in a periodic cell of 13.86 by 13.86 Å at 60° (1.66 nm²) that is 32.5 Å high.", "dft": "Plane-wave PAW DFT in our DFT code, with a cutoff of 510 eV (around which the plane waves fade out), a 2×2 mesh of k-points shifted from Γ by 0.5 and 0.5 of a step, Gaussian smearing of 0.02 eV and a dipole correction. Each gas is one molecule in a box, at the same cutoff. Structures were converged on r²SCAN+rVV10's own forces, to 0.03 eV/Å unless a doubt says otherwise, by our optimiser, in which a learned potential only chooses the next point. Each energy is then a single point with a search for lower electronic states, magnetic ones included. The values in HSE06-D3(BJ), rev-vdW-DF2 and RPBE are such single points on r²SCAN+rVV10's structures, and not those methods' own minima or saddles. RPBE has no dispersion term, so can put a state that dispersion binds, as it does a large adsorbed molecule, far too high.", "search": "Paths were searched with the potential PET-MAD (PET-MAD-S 1.6, learned from r²SCAN without spin), with D3(BJ) added. From 4 choices of reacting atoms it relaxed 103 poses with the bonds half made, tried to climb from 18 of them to saddles, and drove the bonds from 10 other starts, and found 11 paths, repeats included. The choices were of these sorts: SiCl₃ goes to the Ge adatom and Cl to the Ge rest atom; SiCl₃ goes to the Ge rest atom and Cl to the Ge adatom. 2 of the lowest paths were then tried in DFT. The record gives one that runs downhill from the gas if there is one, and otherwise the lowest, preferring those without side reactions. Each saddle has a negative curvature in DFT, and was followed down on both sides. A lower path, or another reaction altogether, may exist. Any barrier between the gas and the path's start wasn't searched for in DFT.", "zero_point_terms": "They are harmonic, from the vibrations of 16 atoms at and around the reacting bonds, with all the others held. Each is for r²SCAN+rVV10's own states, and needn't suit a method whose value is between others.", "warnings": "The optimiser's points go through the program's interface for dynamics, which can warn of a trajectory's energy whenever the search jumps to an unrelated structure. A real change of electronic state at a given structure shows against its single point, and is then listed as a doubt."}, "known_errors": ["This sort of step missed our check against measurements. Against 3 measured activation energies of hydrides' and HCl's sticking on Si(001) and Ge(001), with zero-point terms added and the lowest of our mechanisms for each, r²SCAN+rVV10 was off by 0.33 eV on average (98% of their mean size), and too low in each. On the same structures the error was 0.26 eV (77%) in HSE06-D3(BJ), 0.21 eV (62%) in rev-vdW-DF2, 0.19 eV (57%) in RPBE. An apparent activation energy of sticking is only a rough measure of the saddle's energy from the gas.", "In 94 random steps of this kind, a second search with two to four times the tries found a path more than 0.1 eV lower, or one with no barrier, in 6, where barriers averaged 1.0 eV. Six slower ones hadn't ended, and neither search can find a mechanism that wasn't among its routes.", "On our structures, mostly of non-metals, VASP's single points repeated 133 of r²SCAN+rVV10's barriers to 0.008 eV on average (1% of their mean size), and 159 reaction energies to 0.012 eV (1%). A finer k-mesh moved such values by under 0.01 eV on average (under 1%), and by 0.17 eV at most.", "Energies are electronic ones, extrapolated to no smearing, with no zero-point, thermal or entropy terms and no spin–orbit coupling. They hold for this slab and coverage, and the slab's size wasn't varied for this case."], "reacting_bonds": {"site_and_mechanism": "SiCl₃ goes to the Ge rest atom and Cl to the Ge adatom", "bonds_to_form": ["Si112–Ge3", "Cl113–Ge110"], "bonds_to_break": ["Si112–Cl113"], "bonds_free_to_break_or_stay": ["Ge110–Ge4"]}, "outcome": "One saddle was found on the path.", "values": [{"quantity": "barrier", "definition": "The energy of the saddle less that of the adsorbed complex. The path itself starts 0.14 eV above the latter, and no barrier between those two was calculated.", "eV": {"r²SCAN+rVV10": 0.59, "HSE06-D3(BJ)": 0.53, "rev-vdW-DF2": 0.57, "RPBE": 0.83}, "agreement": "The slab's 3 methods with dispersion span 0.06 eV, or 10% of r²SCAN+rVV10's value.", "zero_point_term_to_add_eV": {"r²SCAN+rVV10": -0.01}}, {"quantity": "saddle's energy from the gas", "definition": "The energy of the saddle less that of the reactants apart. It's negative where the saddle lies below the gas's level.", "eV": {"r²SCAN+rVV10": 0.11, "HSE06-D3(BJ)": -0.14, "rev-vdW-DF2": 0.13, "RPBE": 1.08}, "agreement": "The slab's 3 methods with dispersion disagree on the sign, and span 0.27 eV, or 245% of r²SCAN+rVV10's value. RPBE, without dispersion, has the same sign as r²SCAN+rVV10.", "zero_point_term_to_add_eV": {"r²SCAN+rVV10": 0.0}}, {"quantity": "reverse barrier", "definition": "The energy of the saddle less that of the path's end.", "eV": {"r²SCAN+rVV10": 1.38, "HSE06-D3(BJ)": 1.47, "rev-vdW-DF2": 1.17, "RPBE": 1.38}, "agreement": "The slab's 3 methods with dispersion span 0.30 eV, or 22% of r²SCAN+rVV10's value.", "zero_point_term_to_add_eV": {"r²SCAN+rVV10": -0.02}}, {"quantity": "largest rise", "definition": "Each method's own largest rise from one state to a later one, between the reactants and the products, among the states that it calculated. In r²SCAN+rVV10 it's from the adsorbed complex to the saddle.", "eV": {"r²SCAN+rVV10": 0.59, "HSE06-D3(BJ)": 0.53, "rev-vdW-DF2": 0.57, "RPBE": 1.08}, "agreement": "The slab's 3 methods with dispersion span 0.06 eV, or 10% of r²SCAN+rVV10's value.", "zero_point_term_to_add_eV": {"r²SCAN+rVV10": -0.01}}, {"quantity": "adsorption energy", "definition": "The energy of the adsorbed complex less that of the reactants apart. It's negative where the gas binds, before it reacts. Only places near the reacting sites were searched.", "eV": {"r²SCAN+rVV10": -0.48, "HSE06-D3(BJ)": -0.67, "rev-vdW-DF2": -0.44, "RPBE": 0.25}, "agreement": "The slab's 3 methods with dispersion agree on the sign, and span 0.23 eV, or 48% of r²SCAN+rVV10's value. RPBE, without dispersion, has the opposite sign to r²SCAN+rVV10.", "zero_point_term_to_add_eV": {"r²SCAN+rVV10": 0.01}}, {"quantity": "reaction energy", "definition": "The energy of the path's end less that of the reactants apart. It's negative where the step releases energy. The product is the minimum in which this path ends, and may not be the lowest.", "eV": {"r²SCAN+rVV10": -1.27, "HSE06-D3(BJ)": -1.61, "rev-vdW-DF2": -1.04, "RPBE": -0.3}, "agreement": "The slab's 3 methods with dispersion agree on the sign, and span 0.57 eV, or 45% of r²SCAN+rVV10's value. RPBE, without dispersion, has the same sign as r²SCAN+rVV10.", "zero_point_term_to_add_eV": {"r²SCAN+rVV10": 0.02}}], "rate_constants": {"about": "log₁₀ of rates in s⁻¹ over one saddle at one site, by harmonic transition-state theory. Each takes its method's energies, and r²SCAN+rVV10's quantum vibrations of the atoms that the zero-point terms cover, with those under 50 cm⁻¹ raised to that. The spread is that of the methods with dispersion. It isn't the whole error, since tunnelling, other paths, anharmonic motion and the other atoms' entropy are left out. None is given where a barrier is too low for the theory, or from a molecule that the method binds by under 3kT. They haven't been checked against measurements, and aren't rates of growth or etching.", "tables": [{"of": "From the gas over the saddle. It's for a free site and an ideal gas at 1 Torr, and holds while adsorbed molecules mostly desorb again. None is given where they would mostly fill the site.", "rates": [{"celsius": 300, "log10_per_second": {"r²SCAN+rVV10": -0.5, "HSE06-D3(BJ)": 1.7, "rev-vdW-DF2": -0.7, "RPBE": -9.0}, "spread_in_decades": 2.4}, {"celsius": 400, "log10_per_second": {"r²SCAN+rVV10": -0.2, "HSE06-D3(BJ)": 1.7, "rev-vdW-DF2": -0.4, "RPBE": -7.5}, "spread_in_decades": 2.1}, {"celsius": 500, "log10_per_second": {"r²SCAN+rVV10": 0.0, "HSE06-D3(BJ)": 1.6, "rev-vdW-DF2": -0.1, "RPBE": -6.3}, "spread_in_decades": 1.7}]}, {"of": "From the adsorbed complex over the saddle. The molecule can desorb instead, so this doesn't rank gases by how readily they react.", "rates": [{"celsius": 300, "log10_per_second": {"r²SCAN+rVV10": 6.5, "HSE06-D3(BJ)": 7.1, "rev-vdW-DF2": 6.7, "RPBE": null}, "spread_in_decades": 0.6}, {"celsius": 400, "log10_per_second": {"r²SCAN+rVV10": 7.3, "HSE06-D3(BJ)": 7.8, "rev-vdW-DF2": 7.5, "RPBE": null}, "spread_in_decades": 0.5}, {"celsius": 500, "log10_per_second": {"r²SCAN+rVV10": 7.8, "HSE06-D3(BJ)": 8.3, "rev-vdW-DF2": 8.0, "RPBE": null}, "spread_in_decades": 0.5}]}, {"of": "Backwards from the path's end over the saddle.", "rates": [{"celsius": 300, "log10_per_second": {"r²SCAN+rVV10": 0.2, "HSE06-D3(BJ)": -0.6, "rev-vdW-DF2": 2.0, "RPBE": 0.2}, "spread_in_decades": 2.6}, {"celsius": 400, "log10_per_second": {"r²SCAN+rVV10": 2.0, "HSE06-D3(BJ)": 1.3, "rev-vdW-DF2": 3.5, "RPBE": 2.0}, "spread_in_decades": 2.2}, {"celsius": 500, "log10_per_second": {"r²SCAN+rVV10": 3.3, "HSE06-D3(BJ)": 2.7, "rev-vdW-DF2": 4.7, "RPBE": 3.3}, "spread_in_decades": 2.0}]}]}, "notes": ["Si112–Cl113 parted between intermediate 1 and the path's end, along a rough scan that rose by 0.01 eV at most and stayed below the highest saddle.", "Where two minima follow each other on the path, the saddle between them wasn't located. They can differ in conformation or in bonding."], "states": {"about": "All of these are r²SCAN+rVV10's, unless a key names another method. An atom's number is its place in the cell, and a bonded neighbour is any atom within about 1.3 times the sum of the covalent radii, which at a saddle can be a mere contact. Energies count from the surface before the step, with any arriving gas far away. An imaginary wavenumber is from DFT's curvature along a direction that the optimiser's model gave, so its size is a lower limit. Bader's charges are left out where their basins were doubtful, and on a slab with covalent bonds between like atoms, where their signs can mislead. Löwdin's are on another scale, and are too positive by the electrons that their orbitals miss, as their mean shows. A slab's gap and edges are those of the whole thin slab at its k-points, surface states and underside included, so they aren't the material's own. Those points omit Γ, so they can overstate even the slab's gap, and serve only to compare states. Where a molecule has no bound empty level, its LUMO is a state of its box. The dipole is the whole cell's, and is positive where its positive end is on top.", "in_order": [{"state": "the surface before the step", "is": "a minimum", "lengths_Å": {"Ge110–Ge4": 2.63}, "bonded_neighbours_Å": {"Ge3": "Ge14 2.48, Ge17 2.48, Ge15 2.48", "Ge4": "Ge16 2.49, Ge13 2.50, Ge18 2.50, Ge110 2.63", "Ge110": "Ge16 2.59, Ge2 2.62, Ge4 2.63, Ge6 2.63"}, "loewdin_charges_e": {"Ge3": -0.09, "Ge4": 0.03, "Ge110": 0.11, "mean of all atoms": 0.03}, "gap_eV": {"r²SCAN+rVV10": 0.6, "HSE06-D3(BJ)": 0.87}, "band_edges_from_the_vacuum_eV": {"r²SCAN+rVV10": {"highest_filled": -4.81, "lowest_empty": -4.21}, "HSE06-D3(BJ)": {"highest_filled": -4.88, "lowest_empty": -4.0}}, "dipole_e_Å": -0.27}, {"state": "the arriving gas", "is": "a molecule of SiCl₄", "lengths_Å": {"Si112–Cl113": 2.02}, "bonded_neighbours_Å": {"Si112": "Cl113 2.02, Cl114 2.02, Cl115 2.02, Cl116 2.02", "Cl113": "Si112 2.02"}, "loewdin_charges_e": {"Si112": 1.19, "Cl113": -0.2, "mean of all atoms": 0.08}, "homo_lumo_gap_eV": {"r²SCAN+rVV10": 7.08, "HSE06-D3(BJ)": 7.89}}, {"state": "the adsorbed complex", "is": "a minimum off the path, the lowest that was found with the gas whole, which may lie at another site", "energy_eV": -0.48, "lengths_Å": {"Si112–Cl113": 2.02, "Cl116–Ge3": 3.79, "Cl113–Ge11": 3.79}, "bonded_neighbours_Å": {"Ge3": "Ge14 2.48, Ge15 2.48, Ge17 2.49", "Ge11": "Ge13 2.48, Ge24 2.48, Ge21 2.48", "Si112": "Cl115 2.02, Cl113 2.02, Cl114 2.02, Cl116 2.02", "Cl113": "Si112 2.02", "Cl116": "Si112 2.02"}, "loewdin_charges_e": {"Ge3": -0.1, "Ge11": -0.1, "Si112": 1.16, "Cl113": -0.18, "Cl116": -0.18, "mean of all atoms": 0.03}, "gap_eV": {"r²SCAN+rVV10": 0.59, "HSE06-D3(BJ)": 0.87}, "dipole_e_Å": -0.23}, {"state": "the path's start", "is": "a minimum", "energy_eV": -0.34, "lengths_Å": {"Si112–Ge3": 4.05, "Cl113–Ge110": 4.45, "Si112–Cl113": 2.03, "Ge110–Ge4": 2.63}}, {"state": "the saddle", "is": "a saddle", "energy_eV": 0.11, "lengths_Å": {"Si112–Ge3": 2.55, "Cl113–Ge110": 3.37, "Si112–Cl113": 2.18, "Ge110–Ge4": 2.63}, "angles_deg": {"Cl113–Si112–Ge3": 84, "Si112–Cl113–Ge110": 127, "Ge4–Ge110–Cl113": 162}, "imaginary_wavenumber_per_cm": 46, "bonded_neighbours_Å": {"Ge3": "Ge15 2.45, Ge17 2.45, Ge14 2.46, Si112 2.55", "Ge4": "Ge13 2.49, Ge16 2.49, Ge18 2.50, Ge110 2.63", "Ge110": "Ge6 2.61, Ge16 2.61, Ge2 2.62, Ge4 2.63", "Si112": "Cl115 2.08, Cl116 2.10, Cl114 2.18, Cl113 2.18, Ge3 2.55", "Cl113": "Si112 2.18"}, "loewdin_charges_e": {"Ge3": -0.01, "Ge4": 0.02, "Ge110": 0.18, "Si112": 0.97, "Cl113": -0.29, "mean of all atoms": 0.03}, "gap_eV": {"r²SCAN+rVV10": 0.61, "HSE06-D3(BJ)": 0.89}, "dipole_e_Å": -1.03}, {"state": "intermediate 1", "is": "a minimum", "energy_eV": -0.08, "lengths_Å": {"Si112–Ge3": 2.43, "Cl113–Ge110": 2.91, "Si112–Cl113": 2.33, "Ge110–Ge4": 2.68}}, {"state": "the path's end", "is": "a minimum", "energy_eV": -1.27, "lengths_Å": {"Si112–Ge3": 2.38, "Cl113–Ge110": 2.19, "Si112–Cl113": 4.76, "Ge110–Ge4": 2.63}, "bonded_neighbours_Å": {"Ge3": "Si112 2.38, Ge15 2.43, Ge14 2.43, Ge17 2.43", "Ge4": "Ge16 2.47, Ge13 2.51, Ge18 2.52, Ge110 2.63", "Ge110": "Cl113 2.19, Ge2 2.62, Ge6 2.62, Ge4 2.63, Ge16 2.86", "Si112": "Cl115 2.05, Cl116 2.05, Cl114 2.05, Ge3 2.38", "Cl113": "Ge110 2.19"}, "loewdin_charges_e": {"Ge3": -0.06, "Ge4": 0.0, "Ge110": 0.32, "Si112": 0.93, "Cl113": -0.24, "mean of all atoms": 0.03}, "gap_eV": {"r²SCAN+rVV10": 0.54, "HSE06-D3(BJ)": 0.81}, "dipole_e_Å": -0.64}]}, "structures": {"about": "Positions in Å of the reacting groups and the atoms that hold them, with the vacuum along +z. The slab is periodic in its plane, so two bonded atoms may be printed a cell apart. The minima and saddles are r²SCAN+rVV10's.", "the path's start": "Ge2 9.29 0.10 18.03; Ge3 5.77 2.00 18.73; Ge4 12.59 2.01 18.03; Ge6 9.28 3.92 18.03; Ge13 13.77 -0.14 17.50; Ge14 6.84 0.15 17.50; Ge15 3.62 2.01 17.49; Ge16 10.39 2.01 16.87; Ge17 6.84 3.86 17.49; Ge18 13.77 4.15 17.51; Ge110 10.38 2.01 19.46; Si112 6.57 3.12 22.55; Cl113 7.29 4.59 21.36; Cl114 4.57 2.95 22.29; Cl115 7.48 1.36 22.10; Cl116 6.95 3.58 24.48", "the saddle": "Ge2 9.31 0.11 18.08; Ge3 5.73 2.02 18.50; Ge4 12.61 2.00 18.05; Ge6 9.33 3.92 18.01; Ge13 13.76 -0.15 17.50; Ge14 6.88 0.08 17.52; Ge15 3.52 2.00 17.46; Ge16 10.41 1.99 16.87; Ge17 6.89 3.94 17.49; Ge18 13.76 4.15 17.50; Ge110 10.40 2.04 19.48; Si112 5.65 1.94 21.04; Cl113 7.52 3.06 20.90; Cl114 3.49 1.87 20.82; Cl115 6.26 -0.04 21.23; Cl116 5.43 2.56 23.03", "the path's end": "Ge2 9.37 0.17 18.12; Ge3 5.77 2.00 18.17; Ge4 12.50 2.00 18.10; Ge6 9.37 3.84 18.12; Ge13 13.73 -0.12 17.53; Ge14 6.96 0.00 17.46; Ge15 3.45 2.01 17.44; Ge16 10.39 2.01 16.82; Ge17 6.96 4.00 17.46; Ge18 13.73 4.12 17.53; Ge110 10.40 2.00 19.69; Si112 5.76 2.01 20.55; Cl113 10.34 2.01 21.88; Cl114 3.85 2.01 21.29; Cl115 6.71 0.36 21.30; Cl116 6.71 3.67 21.29"}, "run_times": ["relaxations with the learned potential PET-MAD and D3(BJ) (111 atoms): 57 s on 8 vCPUs (AMD EPYC).", "search for the step's paths with the learned potential PET-MAD and D3(BJ) (116 atoms): 1,384 s on 16 vCPUs (Intel Xeon).", "r²SCAN+rVV10 relaxation in our DFT code, with the learned potential PET-MAD choosing the steps, 4 runs (111 to 116 atoms): 125 to 654 s each on 16 vCPUs (AMD EPYC, Intel Xeon).", "r²SCAN+rVV10 single point in our DFT code, with a search for lower electronic states, 8 runs (111 to 116 atoms): 634 to 1,598 s each on 16 vCPUs (AMD EPYC, AMD EPYC 9755, Intel Xeon).", "r²SCAN+rVV10 relaxation of a molecule in our DFT code, with the learned potential PET-MAD choosing the steps (5 atoms): 13 s on 8 vCPUs (AMD EPYC).", "r²SCAN+rVV10 single point of a molecule in our DFT code, with a search for lower electronic states (5 atoms): 20 s on 8 vCPUs (AMD EPYC).", "r²SCAN+rVV10 search for saddles and their ends in our DFT code, with the learned potential PET-MAD choosing the steps (116 atoms): 2,557 s on 16 vCPUs (Intel Xeon).", "rev-vdW-DF2 single point of a molecule in our DFT code, with a search for lower electronic states (5 atoms): 12 s on 8 vCPUs (AMD EPYC).", "RPBE single point of a molecule in our DFT code, with a search for lower electronic states (5 atoms): 16 s on 8 vCPUs (Intel Xeon).", "HSE06-D3(BJ) single point of a molecule in our DFT code, with a search for lower electronic states (5 atoms): 14 s on 8 vCPUs (AMD EPYC).", "rev-vdW-DF2 single point in our DFT code, with a search for lower electronic states (111 atoms): 736 s on 16 vCPUs (Intel Xeon).", "RPBE single point in our DFT code, with a search for lower electronic states (111 atoms): 1,176 s on 16 vCPUs (Intel Xeon).", "HSE06-D3(BJ) single point in our DFT code, with a search for lower electronic states (111 atoms): 895 s on 32 vCPUs (Intel Xeon).", "rev-vdW-DF2 single points on 3 structures in our DFT code, with a search for lower electronic states (116 atoms): 1,942 s on 16 vCPUs (AMD EPYC 9755).", "RPBE single points on 3 structures in our DFT code, with a search for lower electronic states (116 atoms): 925 s on 16 vCPUs (AMD EPYC).", "HSE06-D3(BJ) single points on 3 structures in our DFT code, with a search for lower electronic states (116 atoms): 118 s on one H100.", "r²SCAN+rVV10 force constants by finite differences in our DFT code, 4 runs (111 to 116 atoms): 2,584 to 6,439 s each on 16 vCPUs (AMD EPYC, AMD EPYC 9755, Intel Xeon).", "r²SCAN+rVV10 force constants by finite differences in our DFT code (5 atoms): 76 s on 8 vCPUs (AMD EPYC)."]}